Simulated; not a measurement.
{"formula": "Tl4Sn5Sb8Se24", "space_group": "C2/m", "property": "Bader charges", "method": {"name": "r²SCAN+rVV10, with Bader's analysis of the density", "program": "our DFT code", "known_error": "In our tests on over 100 crystals, our DFT code's and VASP's mean charges of an element differed by 0.01 e in the median, and by about 0.3 e at most, in perchlorates, where our DFT code's match a calculation with all the electrons."}, "notes": ["Sites are numbered by element in the order of the structure's list, and are given only where an element's atoms differ by 0.05 e or more.", "A Bader charge is not an oxidation state: in a salt it's usually smaller, and in an alloy it also counts how the atoms share the space.", "Our own script averages the atoms' charges, and gives any maximum of the density on a bond between two like atoms of a non-metal or metalloid to those atoms.", "Electrons between the atoms, as in an electride, count as an atom's unless the density has a maximum there.", "The values leave out spin–orbit coupling."], "caution": "The crystal's structure or ground state is in some doubt; see the notes after the results.", "structure": {"cell": {"a": 43.002, "b": 3.962, "c": 13.413, "beta": 99.81}, "sites": [["Tl", "4i", 0.0039, 0, 0.351], ["Tl", "4i", 0.2922, 0, 0.9105], ["Sn", "2a", 0, 0, 0], ["Sn", "4i", 0.1404, 0, 0.3058], ["Sn", "4i", 0.2872, 0, 0.5594], ["Sb", "4i", 0.0872, 0, 0.5911], ["Sb", "4i", 0.1887, 0, 0.793], ["Sb", "4i", 0.3895, 0, 0.1348], ["Sb", "4i", 0.4308, 0, 0.8322], ["Se", "4i", 0.0629, 0, 0.0157], ["Se", "4i", 0.0695, 0, 0.7686], ["Se", "4i", 0.0797, 0, 0.3253], ["Se", "4i", 0.1584, 0, 0.9464], ["Se", "4i", 0.203, 0, 0.2974], ["Se", "4i", 0.2254, 0, 0.5829], ["Se", "4i", 0.2713, 0, 0.1296], ["Se", "4i", 0.3489, 0, 0.548], ["Se", "4i", 0.3642, 0, 0.2974], ["Se", "4i", 0.3652, 0, 0.8357], ["Se", "4i", 0.4561, 0, 0.4646], ["Se", "4i", 0.4981, 0, 0.8559]], "relaxed_in": "r²SCAN+rVV10", "starting_structure": "a measured one from the Crystallography Open Database"}, "values": {"mean_charges_e": {"Tl": 0.59, "Sn": 1.34, "Sb": 1.02, "Se": -0.72}, "charges_of_unlike_sites_e": {"Se1": -0.68, "Se2": -0.64, "Se3": -0.72, "Se4": -0.72, "Se5": -0.74, "Se6": -0.72, "Se7": -0.75, "Se8": -0.71, "Se9": -0.7, "Se10": -0.72, "Se11": -0.76, "Se12": -0.76}, "mean_basin_volumes_Å3": {"Tl": 29.1, "Sn": 17.2, "Sb": 23.5, "Se": 30.7}}, "ground_state": {"method": "r²SCAN+rVV10", "program": "our DFT code", "energy_above_hull_meV_per_atom": 2, "magnetic_order": "none"}, "notes_on_the_results": {"notes": ["The remaining notes are on the crystal's structure and ground state.", "The ground state's bands, in r²SCAN+rVV10, touch or overlap only slightly, and that functional can close a real gap."]}, "run_times": {"this_property": ["Our DFT code, r²SCAN+rVV10 single point with Bader charges (41 atoms, 160 k-points): 2.3 min on 16 vCPUs (AMD EPYC)."]}}